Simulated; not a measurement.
{"formula": "AsS", "space_group": "Pbcn", "property": "point defect", "of": {"defect": "N on S's site", "site": ["S", "8d", 0.1124, 0.3903, 0.5431]}, "method": {"name": "r²SCAN+rVV10 supercell at one k-point, searched from several starting structures in PBEsol, corrected for its size, and set against HSE06's band edges", "program": "VASP 6.6.1, with our DFT code for the band edges and the permittivity, and pydefect 0.10.1 for the correction", "known_error": "Twenty-four acceptors' levels were 0.26 eV from measured ones on average, and mostly too deep; formation energies were 0.5 eV off for Schottky and Frenkel pairs, nearly all in halides, and a like calculation of neutral oxygen vacancies was 0.8 eV off."}, "notes": ["N₂ is taken as no richer than at 1000 K and 1 bar, and all else is at 0 K.", "Only the nearest neighbours are listed, so longer bonds may be left out."], "caution": "Some of these results are doubtful; see the notes after them.", "values": {"host_band_gap_eV": 1.21, "stable_charges": [0, -1], "transition_levels": [{"charges": "0/-1", "above_valence_band_eV": 0.06, "below_conduction_band_eV": 1.15, "kind": "shallow acceptor"}], "formation_energy_with_fermi_level_at_valence_band_top_eV": {"0": 2.88, "-1": 2.94}, "formation_energy_with_fermi_level_in_mid_gap_eV": 2.34, "growth_for_these_energies": {"favours_the_defect": "most", "chemical_potentials_from_elements_at_0_K_eV": {"N": -1.03, "S": -0.3}, "in_equilibrium_with": ["the phases into which the crystal would decompose, in its place", "elemental As", "N₂ gas at 1000 K and 1 bar", "solid As₈S₉ from the Materials Project"]}}, "structure": {"cell": {"a": 7.481, "b": 10.343, "c": 18.463}, "sites": [["As", "8d", 0.1215, 0.1419, 0.202], ["As", "8d", 0.1283, 0.3723, 0.7936], ["As", "8d", 0.13, 0.0904, 0.9069], ["As", "8d", 0.1363, 0.393, 0.0338], ["S", "8d", 0.1124, 0.3903, 0.5431], ["S", "8d", 0.1161, 0.0672, 0.666], ["S", "8d", 0.1339, 0.1153, 0.4487], ["S", "8d", 0.1354, 0.4175, 0.3257]], "relaxed_in": "r²SCAN+rVV10", "starting_structure": "a calculated one from the Open Quantum Materials Database"}, "ground_state": {"method": "r²SCAN+rVV10", "program": "our DFT code", "energy_above_hull_meV_per_atom": 24, "magnetic_order": "none"}, "notes_on_the_results": {"notes": ["Charges from +1 to −1 were calculated, in a supercell of 128 atoms whose images lie 12.8 Å apart. There, at one mean-value k-point, away from Γ, VASP relaxed eleven defect structures with PBEsol, and then, with r²SCAN+rVV10, the best at each charge that the defect held. A relaxation stops, often at its first step in the second functional, once it is predicted to gain under 4 meV more in the first or 8 meV in the second, and that gain is counted. One that runs out of steps may have up to 50 meV left. The size correction (after Kumagai and Oba) uses a static permittivity of 8.9 to 16.7 by axis. Of three sites it is on the one that is lowest at a charge of −1, by 0.09 and 0.16 eV in PBEsol. Its other charges were started only there, and on another site its levels may differ. Of the four sites that S has, only three were calculated.", "Aligned by the mean electrostatic potential, HSE06's valence-band top lies 0.18 eV below r²SCAN+rVV10's, and its conduction-band bottom 0.29 eV above r²SCAN+rVV10's, whose gap is 0.74 eV with the supercell's settings. Unless it is said below, a deep level stays put while those edges move, so its depth changes by that edge's shift.", "The level (0/−1) is shallow: no deeper state of its hole was found by a search that began in PBEsol, and a hydrogen-like model with a calculated band mass of 0.73 free-electron masses binds it by roughly 0.061 eV.", "At a charge of −1, it has 3 As at 1.89 to 2.01 Å, where S had 2 As at 2.25 to 2.34 Å, and lies 0.8 Å off the site, and one As atom has moved 0.7 Å towards the defect's site.", "These energies put the crystal 13 meV per atom above its competing phases of other formulas, which is within the functional's error, so it is taken as level with them, which narrows the chemical potentials' range or fixes them.", "With the Fermi level at the valence-band top, the formation energy is 3.74 eV at a charge of +1. By these runs that charge is never stable, and in a larger cell the defect may not keep it.", "The remaining notes are on the crystal's structure and ground state.", "The crystal lies 24 meV per atom above another structure of this formula, a measured one (COD 4102905) in space group P2_1/c, made of separate As₄S₄ molecules.", "At its size, the gap in r²SCAN+rVV10 is typically 20 to 40% too narrow, by our tests, and can be under half the real one."]}, "run_times": {"this_property": ["Our DFT code, r²SCAN single point, 2 runs (64 atoms): 16 s (8 k-points) and 33 s (30 k-points) on 16 vCPUs (AMD EPYC).", "Our DFT code, r²SCAN single point with band energies, 5 runs (64 atoms): from 25 s (24 k-points, bands at 4 k-points) to 57 s (24 k-points, bands at 36 k-points) on 16 vCPUs (AMD EPYC), summing to 2.8 min.", "Our DFT code, HSE06 single point with band energies (64 atoms, 4 k-points, bands at 1 k-point): 9.2 min on 32 vCPUs (AMD EPYC).", "Our DFT code, r²SCAN DFPT Γ-point phonons, permittivity and Born charges with their ground state (64 atoms, 30 k-points, further k-points of its own for the field's response): 17 min on 16 vCPUs (AMD EPYC).", "pydefect, finite-size charge corrections, 10 runs: 2 to 3 s each on 4 vCPUs (AMD EPYC), summing to 26 s.", "Its runs, timed or not, include those on the perfect crystal, and any on an element, but not those behind its hull of competing phases."]}}